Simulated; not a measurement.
{"formula": "Y4IrAl3", "space_group": "Pmm2", "property": "magnetic moments under pressure", "method": {"name": "r²SCAN, from cells of slightly less and more volume with the shape and atoms relaxed, at 0 K", "program": "dft", "known_error": "In our tests of r²SCAN on three strongly magnetic metals, the net moment's fall with pressure was within 12% of the measured one in two of them, but three times too small in YFe₂, and in 29 crystals whose d ln m/d ln V was 1 or more, another meta-GGA found no magnetic order in half, and typically differed by a factor of two in the rest."}, "notes": ["The values leave out spin–orbit coupling."], "caution": "Some of these results are doubtful; see the notes after them.", "values": {"log_moment_slope_with_log_volume": null, "hydrostatic_bulk_modulus_GPa": 67.4}, "structure": {"cell": {"a": 3.934, "b": 4.379, "c": 11.147}, "sites": [["Y", "1a", 0, 0, 0], ["Y", "1b", 0, 0.5, 0.319], ["Y", "1c", 0.5, 0, 0.5348], ["Y", "1d", 0.5, 0.5, 0.8049], ["Ir", "1a", 0, 0, 0.7279], ["Al", "1b", 0, 0.5, 0.6012], ["Al", "1c", 0.5, 0, 0.2323], ["Al", "1d", 0.5, 0.5, 0.0947]], "relaxed_in": "r²SCAN", "starting_structure": "a calculated one from the Alexandria database"}, "ground_state": {"method": "r²SCAN", "program": "dft", "energy_above_hull_meV_per_atom": 68, "magnetic_order": "ferromagnetic", "kind_of_order_is_decided_in_this_method": false}, "notes_on_the_results": {"notes": ["With 2% less and more volume (steps of 0.02 in ln V), and the shape and atoms relaxed, in the same magnetic order, the pressure changes by +1.40 and −1.29 GPa, which is a bulk modulus of 67.4 GPa. Each 1% of volume changes a by 0.68%, b by 0.16% and c by 0.16%.", "The integral of the spin density's size, which is 0.08 μB per atom, changes by +1.38% when squeezed and by −2.64% when stretched. Those make no single slope, as where the spin state changes. The squeezed side alone gives a d ln m/d ln V of −0.69 and the stretched side −1.32, and neither counts as a result.", "The remaining notes are on the crystal's structure and ground state.", "The magnetic order is undecided, since a rougher run with opposed spins, which are slight within the atomic spheres, ended near or below parallel spins and wasn't followed up. DFT often gives a metal weak moments that the real one lacks, so this one's may not be real."]}, "run_times": {"this_property": ["r²SCAN relaxation in a fixed cell, 8 runs (8 atoms, 432 k-points, spin-polarised): from 82 s to 2.6 min (both of those: 3 steps) on 16 vCPUs (Intel Xeon), summing to 15 min."]}}